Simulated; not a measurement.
{"formula": "BaRuN3", "space_group": "Cmcm", "property": "plasma frequency and Fermi velocity", "method": {"name": "r²SCAN", "program": "The DFT code and BoltzTraP2 26.3.1", "known_error": "In our tests on 28 metals, its plasma frequencies missed the measured ones by 13% in the median and were mostly too high, most of all in the magnets Fe and FeSn, at 1.7 and 2.6 times the measured."}, "notes": ["BoltzTraP2 interpolated the bands from 1530 irreducible k-points. The sums over the Fermi surface are at 300 K, without spin–orbit coupling. The plasma frequency is Drude's, unscreened. All electrons are taken to have one mean free path λ, which isn't calculated. Correlations that make electrons heavier are left out."], "structure": {"cell": {"a": 4.157, "b": 13.226, "c": 5.821}, "sites": [["Ba", "4c", 0, 0.3702, 0.25], ["Ru", "4c", 0, 0.0871, 0.25], ["N", "4a", 0, 0, 0], ["N", "8g", 0.1493, 0.6881, 0.25]], "relaxed_in": "r²SCAN", "starting_structure": "a calculated one from the Alexandria database"}, "values": {"plasma_frequency_eV": 3.14, "rms_fermi_velocity_1e5_m_per_s": 4.51, "resistivity_times_mean_free_path_1e-16_ohm_m2": 23.8, "lowest_plasma_frequency_eV": 1.03, "highest_plasma_frequency_eV": 3.89, "resistivity_times_mean_free_path_along_best_axis_1e-16_ohm_m2": 16.0, "resistivity_times_mean_free_path_along_worst_axis_1e-16_ohm_m2": 188}, "ground_state": {"method": "r²SCAN", "program": "dft", "energy_above_hull_meV_per_atom": 61, "magnetic_order": "none"}, "notes_on_the_results": {"notes": ["The plasma frequency is 3.89 eV along c, 3.66 along a and 1.03 along b, with a root mean square of 3.14. On their own k-mesh, these sums have 0.30 states per eV and atom at the Fermi level.", "The resistivity times λ is 16.0 × 10⁻¹⁶ Ω m² along c, 17.2 along a and 188 along b, with a harmonic mean of 23.8."]}, "run_times": {"this_property": ["r²SCAN single point with band energies, 7 runs (10 atoms, 320 k-points): from 7 s (bands at 320 k-points) to 27 s (bands at 1,530 k-points) on 16 vCPUs, summing to 95 s.", "BoltzTraP2, band interpolation and Boltzmann transport, 4 runs (10 atoms): from 3 s (3 bands, 99 irreducible k-points) to 12 s (4 bands, 1,530 irreducible k-points) on 4 vCPUs (Intel Xeon), summing to 22 s.", "Together these used 27 vCPU-minutes."]}}